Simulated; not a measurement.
{"formula": "ScVO3", "space_group": "R-3", "property": "orbital make-up of the electronic states", "method": {"name": "r²SCAN+U (U = 1 eV on V), with Löwdin's projections of the states", "program": "our DFT code", "known_error": "In our tests on eleven compounds of Cr to Ni, VASP's U, which acts on other orbitals than our DFT code's, gave the d states 1 to 9 points more of the valence edge, in one made the lowest empty state another band's, and moved the d states' centre up by up to 0.4 eV and the anion's p down by up to 0.6 in the five where those were compared, while another choice of orbitals often changes a share by 10 to 60% of itself."}, "notes": ["Our DFT code projects the states on free atoms' orbitals, made orthogonal by Löwdin's method, and our own script averages over energy, so counts and shares are approximate.", "A shell's centre is the mean energy of the middle 80% of its filled states, over all its element's atoms, and its marks are the means around their 10% and 90% points. Its count includes its share of the bonds, so a formally empty shell has one too.", "What a shell has below the lowest energy that is counted, as in the 2s bands of N, O and F, is left out, so its count can be short.", "Energies are from the valence-band top, and states are counted down to −12 eV. A shell may have gaps between its marks, so its centre is a mean and needn't be a level. Weight in a distant band can pull a mark far out, and the centre too.", "The U lowers the filled states of the shell that it acts on and raises the empty ones, so these figures depend on its size.", "The shares of the highest filled and the lowest empty state are means over any states that are degenerate with them. Those within 0.3 eV can differ, since a flatter band nearby can outweigh that state.", "The rest of the states lies in shells that aren't named, such as most elements' outer s, or in no orbital, as between the atoms. Most metals' empty p shells aren't projected on, so their neighbours' counts and shares take in part of that weight.", "The d shell of Sc is wide enough to take in part of the neighbours' states, so its weight in the filled states can be too high.", "The remaining notes are on the crystal's structure and ground state.", "In our tests on oxides, the gap in r²SCAN with a U missed measured ones by 0.5 eV on average, and was about as often too wide as too narrow.", "r²SCAN+U can choose the wrong magnetic order, or give one to a crystal that really has none."], "caution": "The crystal's structure or ground state is in some doubt; see the notes after the results.", "structure": {"cell": {"a": 5.197, "c": 14.026}, "sites": [["Sc", "6c", 0, 0, 0.1405], ["V", "6c", 0, 0, 0.3491], ["O", "18f", 0.0092, 0.3042, 0.2522]], "relaxed_in": "r²SCAN+U (U = 1 eV on V)", "starting_structure": "a calculated one from the Alexandria database"}, "values": {"filled_shells": {"Sc 3d": {"electrons_per_atom": 1.2, "centre_eV": -4.56, "lower_mark_eV": -5.9, "upper_mark_eV": -2.4}, "V 3d": {"electrons_per_atom": 3.1, "centre_eV": -2.37, "lower_mark_eV": -5.6, "upper_mark_eV": -0.1}, "O 2p": {"electrons_per_atom": 5.0, "centre_eV": -4.14, "lower_mark_eV": -5.8, "upper_mark_eV": -2.7}}, "shares_within_0.3_eV_of_the_valence_band_top_percent": {"V 3d": 74, "O 2p": 21, "Sc 3d": 3, "the rest": 2}, "shares_within_0.3_eV_of_the_conduction_band_bottom_percent": {"V 3d": 81, "O 2p": 10, "Sc 3d": 7, "the rest": 2}, "shares_of_the_highest_filled_state_percent": {"V 3d": 71, "O 2p": 26, "Sc 3d": 1, "the rest": 2}, "shares_of_the_lowest_empty_state_percent": {"V 3d": 75, "Sc 3d": 11, "O 2p": 10, "the rest": 3}, "other_spins_edge_below_the_valence_band_top_eV": 2.41, "other_spins_edge_above_the_conduction_band_bottom_eV": 0.97, "top_and_bottom_have_opposite_spins": false}, "ground_state": {"method": "r²SCAN+U", "program": "our DFT code", "energy_above_hull_meV_per_atom": 46, "magnetic_order": "ferromagnetic", "kind_of_order_is_decided_in_this_method": false}, "notes_on_the_results": {"notes": ["The remaining notes are on the crystal's structure and ground state.", "Another structure of this formula, one from the Materials Project in space group Pnma, lies 11 meV per atom below the crystal.", "The magnetic order is undecided, since the lowest states are too close to rank with confidence.", "The gap depends on the order: in r²SCAN+U and on the same k-points, another state, with opposed spins and no net moment, has a gap that is 0.26 eV wider.", "The electrons with a U may settle in several states, and this is the lowest that a search found in this cell."]}, "run_times": {"this_property": ["Our DFT code, r²SCAN+U single point with density of states (10 atoms, 6×6×6 k-mesh, 13×13×13 k-mesh for the density of states, spin-polarised): 26 s on 16 vCPUs (AMD EPYC)."]}}